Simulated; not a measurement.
{"formula": "GeV2O6", "space_group": "P-1", "property": "orbital make-up of the electronic states", "method": {"name": "r²SCAN+U (U = 1 eV on V), with Löwdin's projections of the states", "program": "our DFT code", "known_error": "In our tests on eleven compounds of Cr to Ni, VASP's U, which acts on other orbitals than our DFT code's, gave the d states 1 to 9 points more of the valence edge, in one made the lowest empty state another band's, and moved the d states' centre up by up to 0.4 eV and the anion's p down by up to 0.6 in the five where those were compared, while another choice of orbitals often changes a share by 10 to 60% of itself."}, "notes": ["Our DFT code projects the states on free atoms' orbitals, made orthogonal by Löwdin's method, and our own script averages over energy, so counts and shares are approximate.", "A shell's centre is the mean energy of the middle 80% of its filled states, over all its element's atoms, and its marks are the means around their 10% and 90% points. Its count includes its share of the bonds, so a formally empty shell has one too.", "What a shell has below the lowest energy that is counted, as in the 2s bands of N, O and F, is left out, so its count can be short.", "Energies are from the valence-band top, and states are counted down to −12 eV, or −17 for Ge 4s. A shell may have gaps between its marks, so its centre is a mean and needn't be a level. Weight in a distant band can pull a mark far out, and the centre too.", "The U lowers the filled states of the shell that it acts on and raises the empty ones, so these figures depend on its size.", "The shares of the highest filled and the lowest empty state are means over any states that are degenerate with them. Those within 0.3 eV can differ, since a flatter band nearby can outweigh that state.", "The rest of the states lies in shells that aren't named, such as most elements' outer s, or in no orbital, as between the atoms. Most metals' empty p shells aren't projected on, so their neighbours' counts and shares take in part of that weight.", "The remaining notes are on the crystal's structure and ground state.", "r²SCAN+U can choose the wrong magnetic order, or give one to a crystal that really has none.", "A U can give moments to a compound with one d electron that really has none, as it does the metal SrVO₃, and VO₂, whose ions really pair."], "caution": "The crystal's structure or ground state is in some doubt; see the notes after the results.", "values": {"filled_shells": {"Ge 4s": {"electrons_per_atom": 0.6, "centre_eV": -9.16, "lower_mark_eV": -9.9, "upper_mark_eV": -6.7}, "Ge 4p": {"electrons_per_atom": 0.9, "centre_eV": -6.17, "lower_mark_eV": -7.2, "upper_mark_eV": -3.9}, "V 3d": {"electrons_per_atom": 2.9, "centre_eV": -3.75, "lower_mark_eV": -6.4, "upper_mark_eV": -0.4}, "O 2p": {"electrons_per_atom": 4.9, "centre_eV": -4.13, "lower_mark_eV": -6.9, "upper_mark_eV": -2.1}}, "shares_within_0.3_eV_of_the_valence_band_top_percent": {"V 3d": 61, "O 2p": 36, "the rest": 2}, "shares_within_0.3_eV_of_the_conduction_band_bottom_percent": {"V 3d": 81, "O 2p": 15, "Ge 4s": 1, "the rest": 2}, "shares_of_the_highest_filled_state_percent": {"V 3d": 59, "O 2p": 39, "the rest": 2}, "shares_of_the_lowest_empty_state_percent": {"V 3d": 83, "O 2p": 12, "Ge 4s": 4, "the rest": 2}, "other_spins_edge_below_the_valence_band_top_eV": 1.35, "other_spins_edge_above_the_conduction_band_bottom_eV": 0.75, "top_and_bottom_have_opposite_spins": false}, "structure": {"cell": {"a": 2.872, "b": 4.644, "c": 7.082, "alpha": 87, "beta": 80.5, "gamma": 88.59}, "sites": [["Ge", "1a", 0, 0, 0], ["V", "2i", 0.327, 0.4679, 0.3147], ["O", "2i", 0.0678, 0.3112, 0.8108], ["O", "2i", 0.2268, 0.7052, 0.5499], ["O", "2i", 0.4414, 0.1736, 0.1258]], "relaxed_in": "r²SCAN+U (U = 1 eV on V)", "starting_structure": "a calculated one from the Alexandria database"}, "ground_state": {"method": "r²SCAN+U", "program": "our DFT code", "energy_above_hull_meV_per_atom": 58, "magnetic_order": "ferromagnetic", "kind_of_order_is_decided_in_this_method": false}, "notes_on_the_results": {"notes": ["The remaining notes are on the crystal's structure and ground state.", "The magnetic order is undecided, since the lowest states are too close to rank with confidence.", "The gap depends on the order: in r²SCAN+U and on the same k-points, another state, with opposed spins and no net moment, has a gap that is 0.18 eV wider.", "The electrons with a U may settle in several states, and this is the lowest that a search found in this cell."]}, "run_times": {"this_property": ["Our DFT code, r²SCAN+U single point with density of states (9 atoms, 350 k-points, 1,920-point k-mesh for the density of states, spin-polarised): 63 s on 16 vCPUs (AMD EPYC)."]}}